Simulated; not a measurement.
{"formula": "K4AmNb5O15", "space_group": "C2/m", "property": "plasma frequency and Fermi velocity", "method": {"name": "r²SCAN", "program": "The DFT code and BoltzTraP2 26.3.1", "known_error": "In our tests on 28 metals, its plasma frequencies missed the measured ones by 13% in the median and were mostly too high, most of all in the magnets Fe and FeSn, at 1.7 and 2.6 times the measured."}, "notes": ["BoltzTraP2 interpolated the bands from 1403 irreducible k-points. The sums over the Fermi surface are at 300 K, without spin–orbit coupling. The plasma frequency is Drude's, unscreened. All electrons are taken to have one mean free path λ, which isn't calculated. Correlations that make electrons heavier are left out.", "In reality an actinide's 5f bands are much changed by spin–orbit coupling and by correlation, which are left out, so these figures are only a rough guide wherever those bands reach the Fermi level.", "These are the figures of the magnetic order that is given, and can change much with that order.", "The remaining notes are on the crystal's structure and ground state.", "Nearly all the compounds of Am from which the hull is built are copies of like elements' compounds, so a missing competing phase is likelier than usual.", "A partly filled 5f shell has several states in r²SCAN, and a calculation can end in one that is up to 0.1 eV per atom above the lowest, with another gap and another ranking of the magnetic orders. In our tests against measurement, r²SCAN bound trivalent americium too weakly, by about 0.8 eV for each Am atom, and tetravalent by 0.4. So it can make americium divalent where it really isn't.", "The ground state's moments on americium are the spins alone, without the orbital moments that spin–orbit coupling brings. In trivalent americium, the usual kind, the orbital moment cancels the spin, so americium may really have no moment.", "r²SCAN puts the filled 5f levels of americium too high and the empty ones too low, which can close a gap, and then makes its magnetic order unreliable.", "Without a U, r²SCAN can turn an insulating oxide or halide with moments into a metal.", "r²SCAN can give a metal moments that are too large, or that the real one lacks, and can choose the wrong order."], "caution": "The crystal's structure or ground state is in some doubt; see the notes after the results.", "values": {"plasma_frequency_eV": 2.36, "rms_fermi_velocity_1e5_m_per_s": 3.87, "resistivity_times_mean_free_path_1e-16_ohm_m2": 38.4, "lowest_plasma_frequency_eV": 2.32, "highest_plasma_frequency_eV": 2.4, "resistivity_times_mean_free_path_along_best_axis_1e-16_ohm_m2": 37.1, "resistivity_times_mean_free_path_along_worst_axis_1e-16_ohm_m2": 40.4, "spin_polarisation_of_current_percent": -48}, "structure": {"cell": {"a": 16.983, "b": 5.664, "c": 6.935, "beta": 105.76}, "sites": [["K", "4i", 0.2008, 0, 0.7998], ["K", "4i", 0.3998, 0, 0.5967], ["Am", "2a", 0, 0, 0], ["Nb", "2c", 0, 0, 0.5], ["Nb", "4i", 0.2009, 0, 0.3028], ["Nb", "4i", 0.3988, 0, 0.0989], ["O", "2b", 0, 0.5, 0], ["O", "4f", 0.25, 0.25, 0.5], ["O", "4i", 0.0984, 0, 0.3949], ["O", "4i", 0.2994, 0, 0.197], ["O", "8j", 0.0486, 0.2455, 0.7062], ["O", "8j", 0.1459, 0.2452, 0.099]], "relaxed_in": "r²SCAN", "starting_structure": "a guess, made by putting other elements into another crystal's structure, with its cell estimated from like compounds, by learned potentials and a fit to DFT's volumes"}, "ground_state": {"method": "r²SCAN", "program": "dft", "energy_above_hull_meV_per_atom": 0, "magnetic_order": "ferromagnetic", "kind_of_order_is_decided_in_this_method": false}, "notes_on_the_results": {"notes": ["The plasma frequency is 2.40 eV along b, 2.37 at 12° from [10−1] and 2.32 at 32° from the normal to the ab plane, with a root mean square of 2.36.", "The resistivity times λ is 37.1 × 10⁻¹⁶ Ω m² along b, 37.7 at 18° from a and 40.4 at 18° from the normal to the ab plane, with a harmonic mean of 38.4.", "The mean plasma frequency is 1.21 eV for the majority spin and 2.03 eV for the minority spin, which add in squares. In these sums the two spins have 0.10 and 0.08 states per eV and atom, with root-mean-square velocities of 2.63 and 5.05 × 10⁵ m/s. With one relaxation time, the current's spin polarisation is 48%, in favour of the minority spin.", "The remaining notes are on the crystal's structure and ground state.", "The magnetic order is undecided, since the lowest states are too close to rank with confidence.", "Spin–orbit coupling takes the ground state's density of states at the Fermi level from 0.18 to 0.26 per eV per atom."]}, "run_times": {"this_property": ["r²SCAN single point with band energies, 9 runs (25 atoms, 324 k-points, spin-polarised): from 3.5 min (bands at 216 k-points) to 6.8 min (bands at 516 k-points) on 16 vCPUs (Intel Xeon), summing to 44 min.", "BoltzTraP2, band interpolation and Boltzmann transport, 4 runs (25 atoms, 15 bands): from 9 s (72 irreducible k-points) to 15 s (1,403 irreducible k-points) on 4 vCPUs (AMD EPYC), summing to 48 s.", "Together these used 12 vCPU-hours."]}}